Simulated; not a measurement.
{"material": "amorphous Si₄₁Ca₃₀Al₂₉ oxynitride with 29% N", "family": "silicate glasses and oxynitrides", "design": {"base": "Si", "second": "Ca", "second_percent": 30, "third": "Al", "third_percent": 29, "fourth": null, "fourth_percent": 0, "nitrogen": 29}, "nominal_atomic_percent": {"Al": 12.3, "Ca": 12.72, "N": 16.7, "O": 40.89, "Si": 17.39}, "method": "One cell of this glass, which learned potentials quenched from the melt and DFT then relaxed. One cell's values scatter about the glass's. Springs kept the hot anions from pairing. So fast a quench leaves more disorder than a real glass has, and the composition may really crystallise or unmix. VASP then calculated the cells in r²SCAN+rVV10 at one k-point, without spin. A cell counts as relaxed if no force is over 0.15 eV/Å. A learned potential proposes how the ions follow a strain or a field, and directions in which it slides are pinned. That can leave one cell's modulus a fifth too high. The moduli are Voigt's averages, an upper bound. Neighbours are counted within 1.32 times the cation's usual distance to its three nearest anions, and their means are over the cations. The mean bond length averages each kind of bond's median. The formation energy is from the elements' crystals and molecules, whose runs had their own cutoff and k-meshes, with no correction. The electrons' responses are plain r²SCAN's. The spectrum is of independent electrons on a finer mesh, with the empty bands raised by HSE06's shift. Tauc's line is fitted where α is 30,000 to 200,000 per cm, and no gap is given where it ends well below the cells' lowest transitions. The index is at 633 nm, from ε∞ in a finite field, with that spectrum's dispersion.", "check_against_measurements": {"summary": "Against measurements on dense films and bulk glasses of oxides and oxynitrides, this method's mean error, and its root-mean-square error in a change, were: density 1% low and 5% (45 cases); Young's modulus 18% low and 21% (29 cases); index 1% high and 3% (34 cases); dielectric constant κ 3% low and 37% (76 cases); Tauc gap 13% low and 23% (31 cases, and 1 with no value). Over amorphous materials of all sorts, they were 1% high and 2% for 50 bond lengths, and 1% high and 13% for 53 coordination numbers. No formation energy or thermal conductivity was compared.", "properties": {"density": {"bar": "met", "least_change_taken_as_resolved": "12%"}, "Young's modulus": {"bar": "missed, with an error in a change of 21% (23% among films), against a bar of 11% and 64% for predicting no change", "least_change_taken_as_resolved": "26%"}, "refractive index": {"bar": "missed, with an error in a change of 4.1% among films, against a bar of 3.5% and 19% for predicting no change", "least_change_taken_as_resolved": "7%"}, "dielectric constant κ": {"bar": "missed, with an error in a change of 37% (45% among films), against a bar of 15% and 90% for predicting no change", "least_change_taken_as_resolved": "57%"}, "Tauc gap": {"bar": "missed, with an error in a change of 23%, against a bar of 9% and 39% for predicting no change", "least_change_taken_as_resolved": "26%"}, "mean bond length": {"bar": "missed, with an error in a change of 2.7% among films, against a bar of 2% and 22% for predicting no change", "least_change_taken_as_resolved": "4%"}, "mean coordination number": {"bar": "missed, with an error in a change of 13% (15% among films), against a bar of 10% and 69% for predicting no change", "least_change_taken_as_resolved": "17%"}}}, "atoms_in_the_cell": {"Al": 13, "Ca": 13, "N": 17, "O": 41, "Si": 17}, "density_g_per_cm3": 2.911, "youngs_modulus_gpa": 117.457, "mean_coordination": 4.651, "mean_bond_length_angstrom": 2.024, "formation_energy_ev_per_atom": -2.635, "static_dielectric_constant": 10.998, "refractive_index": 1.769, "tauc_gap_ev": 5.224, "bulk_modulus_gpa": 92.922, "shear_modulus_gpa": 45.55, "electronic_dielectric_constant": 3.058, "hse06_gap_between_levels_at_gamma_ev": 4.295, "failures": [], "structure_from_the_learned_potential": {"cubic_cell_side_angstrom": 10.871, "positions_angstrom": {"Al": [[0.635, 0.444, 8.635], [0.086, 9.607, 6.292], [2.872, 10.81, 3.525], [0.337, 9.056, 0.344], [7.265, 2.952, 6.609], [5.171, 6.857, 10.619], [6.711, 7.046, 5.003], [4.558, 3.873, 10.723], [8.667, 2.188, 4.066], [8.593, 9.381, 5.262], [6.4, 2.844, 1.882], [8.084, 9.59, 8.193], [3.128, 10.423, 6.804]], "Ca": [[0.154, 3.678, 2.765], [8.565, 0.908, 1.146], [5.698, 0.687, 9.437], [5.699, 0.68, 5.77], [1.679, 2.097, 5.726], [10.311, 7.1, 4.059], [2.093, 8.011, 8.588], [1.569, 1.045, 0.667], [4.284, 4.965, 7.378], [3.86, 7.797, 3.756], [8.006, 8.353, 0.211], [2.3, 5.997, 0.749], [8.356, 6.34, 7.646]], "N": [[6.66, 6.422, 0.807], [6.673, 5.459, 3.952], [6.052, 1.321, 0.982], [1.721, 5.818, 7.762], [10.293, 9.492, 4.521], [10.217, 5.876, 6.079], [2.637, 3.278, 7.695], [5.696, 3.533, 5.997], [6.283, 7.886, 3.37], [8.73, 6.679, 2.419], [4.116, 0.81, 7.651], [3.48, 1.288, 2.413], [9.078, 4.952, 0.169], [1.984, 8.378, 0.037], [1.322, 10.701, 7.044], [2.344, 3.585, 3.756], [1.714, 6.375, 4.859]], "O": [[5.257, 10.311, 2.823], [7.952, 2.771, 2.587], [9.662, 0.993, 3.239], [4.138, 5.274, 4.94], [2.782, 9.356, 2.499], [9.846, 3.409, 4.651], [8.219, 7.697, 5.532], [3.813, 8.806, 7.23], [1.235, 0.531, 3.806], [4.391, 7.858, 0.977], [0.147, 10.329, 10.013], [3.982, 10.432, 0.445], [7.722, 1.745, 5.405], [0.039, 10.135, 1.786], [8.096, 0.019, 9.477], [0.692, 8.038, 6.77], [7.682, 9.813, 1.851], [6.288, 3.923, 0.467], [4.137, 5.483, 10.177], [8.833, 2.52, 10.105], [6.384, 9.65, 7.526], [5.112, 3.376, 3.156], [5.24, 7.839, 9.154], [0.304, 4.041, 9.398], [3.18, 5.992, 2.707], [7.206, 10.127, 4.497], [9.201, 9.892, 6.863], [0.298, 5.672, 1.809], [3.594, 10.544, 5.078], [0.288, 3.521, 6.833], [10.064, 1.352, 8.179], [8.287, 8.101, 8.946], [1.996, 1.333, 9.41], [5.767, 7.164, 6.551], [3.385, 3.618, 1.152], [6.939, 5.31, 9.205], [8.541, 4.08, 6.902], [10.839, 2.718, 0.777], [10.142, 7.628, 0.349], [7.287, 1.897, 8.046], [4.384, 2.567, 9.609]], "Si": [[9.776, 6.231, 1.196], [3.241, 8.986, 0.926], [3.27, 1.975, 8.519], [10.053, 3.589, 10.511], [4.798, 0.476, 1.61], [1.272, 4.201, 8.023], [0.925, 6.44, 6.368], [7.053, 6.515, 2.548], [9.911, 4.264, 6.063], [5.519, 4.378, 4.578], [3.487, 2.981, 2.659], [2.688, 5.274, 4.076], [6.683, 9.516, 3.064], [8.635, 1.475, 8.851], [7.342, 5.125, 10.73], [10.724, 10.628, 3.357], [5.346, 8.362, 7.627]]}}, "structure_relaxed_by_dft": {"cubic_cell_side_angstrom": 10.857, "positions_angstrom": {"Al": [[0.63, 0.454, 8.618], [0.085, 9.599, 6.283], [2.864, 10.806, 3.521], [0.334, 9.045, 0.341], [7.247, 2.95, 6.61], [5.16, 6.86, 10.611], [6.698, 7.03, 4.993], [4.562, 3.87, 10.703], [8.653, 2.19, 4.061], [8.581, 9.363, 5.258], [6.403, 2.848, 1.882], [8.077, 9.568, 8.189], [3.122, 10.405, 6.792]], "Ca": [[0.147, 3.638, 2.761], [8.564, 0.906, 1.145], [5.68, 0.669, 9.437], [5.705, 0.659, 5.791], [1.698, 2.099, 5.726], [10.273, 7.073, 4.069], [2.084, 8.004, 8.579], [1.551, 1.024, 0.654], [4.292, 4.957, 7.384], [3.857, 7.794, 3.741], [8.007, 8.352, 0.215], [2.287, 5.971, 0.738], [8.344, 6.32, 7.636]], "N": [[6.659, 6.42, 0.787], [6.661, 5.451, 3.938], [6.049, 1.328, 0.977], [1.717, 5.818, 7.763], [10.28, 9.473, 4.515], [10.209, 5.862, 6.084], [2.645, 3.281, 7.688], [5.681, 3.547, 6.002], [6.282, 7.873, 3.357], [8.722, 6.68, 2.405], [4.111, 0.804, 7.64], [3.475, 1.293, 2.41], [9.066, 4.945, 0.162], [1.986, 8.372, 0.037], [1.321, 10.698, 7.03], [2.338, 3.588, 3.751], [1.709, 6.388, 4.849]], "O": [[5.246, 10.295, 2.817], [7.961, 2.782, 2.575], [9.64, 0.99, 3.238], [4.129, 5.276, 4.928], [2.772, 9.359, 2.491], [9.834, 3.401, 4.652], [8.211, 7.677, 5.519], [3.809, 8.793, 7.213], [1.228, 0.541, 3.803], [4.395, 7.858, 0.992], [0.145, 10.323, 10.0], [3.986, 10.425, 0.435], [7.697, 1.754, 5.395], [0.033, 10.129, 1.777], [8.078, 0.009, 9.475], [0.693, 8.035, 6.766], [7.682, 9.804, 1.854], [6.283, 3.922, 0.468], [4.134, 5.482, 10.158], [8.803, 2.52, 10.083], [6.382, 9.636, 7.518], [5.106, 3.371, 3.152], [5.232, 7.842, 9.15], [0.308, 4.035, 9.396], [3.169, 5.998, 2.693], [7.193, 10.11, 4.502], [9.19, 9.869, 6.861], [0.297, 5.632, 1.803], [3.59, 10.54, 5.072], [0.3, 3.511, 6.832], [10.035, 1.346, 8.161], [8.281, 8.075, 8.937], [1.99, 1.339, 9.394], [5.765, 7.152, 6.549], [3.385, 3.621, 1.141], [6.932, 5.279, 9.168], [8.533, 4.062, 6.909], [10.804, 2.688, 0.773], [10.145, 7.608, 0.34], [7.254, 1.876, 8.031], [4.393, 2.565, 9.59]], "Si": [[9.767, 6.215, 1.189], [3.241, 8.981, 0.924], [3.271, 1.973, 8.509], [10.031, 3.58, 10.496], [4.795, 0.487, 1.609], [1.277, 4.199, 8.022], [0.929, 6.437, 6.365], [7.048, 6.502, 2.534], [9.904, 4.249, 6.069], [5.511, 4.377, 4.571], [3.479, 2.983, 2.65], [2.678, 5.276, 4.067], [6.672, 9.504, 3.063], [8.607, 1.466, 8.838], [7.333, 5.116, 10.701], [10.706, 10.612, 3.354], [5.34, 8.35, 7.618]]}}, "run_times": ["melt and quench on the learned potential PET-MAD-S 1.6 (with VASP's single points, to correct its pressure), 6 runs (97 to 101 atoms): 6,292 to 8,273 s each on 4 vCPUs (AMD EPYC).", "r²SCAN+rVV10 relaxation in VASP, 6 runs (97 to 101 atoms): 165 to 512 s each on 16 vCPUs (AMD EPYC, Intel Xeon).", "r²SCAN response to a field in VASP, 4 runs (97 to 101 atoms): 921 to 1,752 s each on 16 vCPUs (AMD EPYC, Intel Xeon).", "r²SCAN+rVV10 force constants in VASP, 4 runs (97 to 101 atoms): 494 to 1,217 s each on 16 vCPUs (AMD EPYC, Intel Xeon).", "r²SCAN+rVV10 elastic constants in VASP, 6 runs (97 to 101 atoms): 445 to 934 s each on 16 vCPUs (AMD EPYC, Intel Xeon).", "HSE06 levels in VASP, 4 runs (97 to 101 atoms): 94 to 353 s each on 16 vCPUs (AMD EPYC, Intel Xeon).", "r²SCAN optical spectrum in VASP, 4 runs (97 to 101 atoms): 410 to 772 s each on 16 vCPUs (AMD EPYC)."]}